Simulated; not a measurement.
{"formula": "NaSr3Be3(BO3)3F4", "space_group": "R3m", "property": "refractive index and optical absorption", "method": {"name": "r²SCAN by independent particles, moved to HSE06's gap, without excitons, local fields, phonons or spin–orbit coupling", "program": "dft", "known_error": "In our tests on 54 crystals with direct gaps over 1.2 eV, it missed the refractive index measured below the gap by 3% on average, while Abbe numbers were about a quarter too high, and absorption near the edge was often only half the measured."}, "notes": ["The onsets share the error of HSE06's gap. In our tests on 19 crystals other than halides to which it gave over 6 eV, HSE06 missed the measured gap, mostly an edge of absorption, by 0.65 eV on average, and was usually too narrow.", "The remaining notes are on the crystal's structure and ground state.", "The gap in r²SCAN is typically 20 to 30% too narrow, by our tests."], "structure": {"cell": {"a": 10.506, "c": 8.373}, "sites": [["Na", "3a", 0, 0, 0.0003], ["Sr", "9b", 0.1308, 0.8692, 0.6671], ["Be", "9b", 0.242, 0.758, 0.9687], ["B", "9b", 0.1556, 0.8444, 0.1921], ["O", "9b", 0.2297, 0.7703, 0.1554], ["O", "18c", 0.0059, 0.2413, 0.2095], ["F", "3a", 0, 0, 0.2788], ["F", "9b", 0.2397, 0.7603, 0.4977]], "relaxed_in": "r²SCAN", "starting_structure": "a measured one from the Crystallography Open Database"}, "values": {"refractive_index_at_long_wavelengths": 1.56, "electronic_permittivity": 2.45, "refractive_index_at_589_nm": 1.57, "refractive_index_at_589_nm_by_polarisation": {"across c": 1.59, "along c": 1.55}, "birefringence_at_long_wavelengths": 0.04, "birefringence_at_589_nm": 0.042, "abbe_number": 81, "onset_of_direct_absorption_at_1_per_μm_eV": 7.81, "onset_above_band_gap_eV": 1.04, "onset_of_direct_absorption_at_10_per_μm_eV": 8.68, "direct_absorption_at_589_nm_per_μm": 0, "efficiency_of_an_ideal_solar_cell_0.5_μm_thick_by_direct_absorption_percent": 0.0}, "ground_state": {"method": "r²SCAN", "program": "dft", "energy_above_hull_meV_per_atom": 44, "magnetic_order": "none"}, "notes_on_the_results": {"notes": ["Every transition is moved up by 1.10 eV, which makes the least direct gap 6.80 eV, as in HSE06. The band gap in HSE06 is 6.77 eV, and without phonons nothing is absorbed between the two.", "The transition across r²SCAN's least direct gap, at Γ, is forbidden or nearly so: its Kane energy 2|p|²/m is under 0.01 eV. The first transition at that point whose mean Kane energy is 1 eV or more lies 1.00 eV higher.", "Direct absorption that is under 1 per μm, but can still matter in a thick piece, begins at the least direct gap of 6.80 eV.", "Some polarisation reaches 1 per μm at 7.80 eV, and at 8.40 eV all of them do, a spread of 0.60 eV. By axis, it is first reached at 7.80 eV across c and 8.40 eV along c.", "Up to 14 eV, the mean ε₂, smoothed, has peaks of 3.0 at 11.8 eV and 2.3 at 13.0 eV."]}, "run_times": {"this_property": ["HSE06 single point with band energies (23 atoms, 3×3×3 k-mesh, bands at 3 k-points): 29 s on 16 vCPUs (AMD EPYC).", "r²SCAN single point with independent-particle optics, 2 runs (23 atoms, 80 k-points): 26 s (1 k-point for the optics, 59 empty bands) and 5.1 min (81 empty bands) on 4 vCPUs (AMD EPYC).", "Together these used 30 vCPU-minutes."]}}